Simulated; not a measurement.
{"material": "amorphous SiO₂/largely crystalline HfO₂ with an oxide layer of 50% Ag and 50% Y, at 10.9×10¹⁴ cations/cm²", "family": "thinner and thicker dipole layers between amorphous silica and largely crystalline hafnia", "design": {"dopant": "Ag", "codopant": "Y", "share": 50, "cations": 12}, "added_cations_1e14_per_cm2": {"Ag": 5.44, "Y": 5.44}, "method": "Learned potentials made this structure. NEP89 quenched the two films, and PET-MAD relaxed them, and then, with every mass set to 25 u, melted the middle of the stack at 5000 K, held it at 3200 K for 4.5 ps, cooled it to 1400 K in 9 ps and then to 100 K, and relaxed it. r²SCAN at 500 eV (PAW, Γ point, dipole correction) then relaxed it for up to 12 steps, towards 0.12 eV/Å. Atoms tagged 0 stayed where the potentials put them, and those tagged 2 moved as one body. The undoped stacks' and crystalline oxides' values were calculated beforehand in the DFT code, with the same PAW files. A threshold shift is the vacuum step of a blank, which is the same stack with a layer of HfO₂, less this stack's. The blank's layer has as many cations as this one. What HSE06 adds to the blank is taken from a blank with eight. No cell was tested for whether bonds still join the silica to the hafnia.", "check_against_measurements": "At this dose the method failed its check. With La, Al and Y, mean shifts from the blank were 0.37 V off, where predicting no shift gives 0.29, though the three came out in the measured order. From the stack with no layer, which wasn't the check's zero, they were 0.20 V off. The measured values were interpolated or scaled from other doses, and the other elements and quantities are unchecked at this one. No measured shift was compared for Ag. Measured with Y alone, in other stacks: −0.14 V for 0.1 nm of its oxide, and −0.22 V for 0.7 nm (Zheng et al., IEEE Transactions on Electron Devices, 2022).", "limits": "There is no silicon channel, gate metal or fixed charge, and the layer was put at the interface by hand. The potentials have no explicit long-range electrostatics. PET-MAD's energies favour large dipoles more than r²SCAN's do, so it probably exaggerates differences between layers. The slab's free faces can set its gap. The melt's height is fixed by an assumed volume for each oxide, which the added thickness mostly repeats.", "note": "This is one small glass. Its step scatters from glass to glass by 0.6 to 1.2 V, depending on the layer, so only the mean of many is a prediction. A state's shares are as the DFT code divides it among the atoms, and another division would give other shares.", "zero_of_the_shifts": "The blank only adds HfO₂ to HfO₂, which should shift nothing, yet its vacuum step lies 0.41 ± 0.05 V from that of the stack with no layer, for an unknown cause. So the zero of these shifts is unsure by about that much, and those from the blank were mostly more negative than the measured ones.", "threshold_shift_of_all_cells_V": {"mean": -1.019, "standard_error": 0.088, "cells": 117, "mean_from_the_stack_with_no_layer": -0.579}, "r2SCAN": {"vacuum_step_hafnia_less_silica_eV": -1.001, "slab_gap_eV": 2.04, "highest_filled_state_shares": {"Si": 0.0, "O": 0.39, "Hf": 0.02, "Ag": 0.57, "Y": 0.01}, "lowest_empty_state_shares": {"Si": 0.02, "O": 0.38, "Hf": 0.02, "Ag": 0.51, "Y": 0.07}, "threshold_shift_V": -0.045, "largest_force_left_eV_per_angstrom": 0.025, "dopants": {"Ag": {"effective_coordination_number": 3.06, "oxygen_bond_angstrom": 2.287, "share_of_its_oxygens_on_Si": 0.42, "share_of_its_oxygens_on_Hf": 0.58}, "Y": {"effective_coordination_number": 4.86, "oxygen_bond_angstrom": 2.238, "share_of_its_oxygens_on_Si": 0.32, "share_of_its_oxygens_on_Hf": 0.72}}, "Si_O_Si_bridges": 44, "oxygens_on_one_Si": 8, "O_O_bonds": 0}, "structure_from_the_learned_potentials": {"cell_angstrom": [10.5, 10.5, 30.0], "elements": "Si O O Si Si Si Si O O Si Si O Si O O O O O O Si O O Si O O O O Si O Si O Si O O O O O O Si O O O Si O Si O Si Si O Si O Si Si O O Si O O O O O O O Si O Si O O O O O O O O O Hf Hf Hf O O O Hf O Hf O Hf O Hf Hf Hf O O O Hf O O Hf Hf O O Hf Hf O O O Hf O O Hf O O Hf O O O O O Hf Hf O O Hf O O Hf O O Hf Hf O O O O O O O O O O O Hf O O O Ag O Y O Y O O Ag Y O Y Ag Y Ag O Ag O O O Ag Y O O O", "tags": "000110000011010101110110011001011111011101001111100011011110010010101010121212222212222122112112112121211122111211212122112212222111211211211122111111111111111111111111", "positions_angstrom": [[0.76, 0.581, 5.903], [4.452, 4.374, 8.069], [8.65, 3.185, 6.792], [4.786, 5.318, 11.234], [10.004, 4.823, 10.488], [4.683, 7.5, 6.603], [5.706, 1.906, 5.996], [0.191, 9.733, 6.61], [2.17, 0.05, 5.251], [8.631, 1.666, 6.203], [6.64, 9.014, 10.07], [4.694, 6.519, 10.097], [9.533, 9.768, 7.753], [0.039, 6.184, 14.721], [4.379, 6.017, 5.99], [0.452, 3.721, 11.207], [1.183, 1.844, 6.829], [1.859, 0.229, 10.404], [8.649, 4.954, 11.312], [9.628, 1.234, 14.204], [5.341, 3.475, 5.731], [5.675, 9.917, 9.101], [7.539, 3.923, 11.896], [3.704, 10.429, 7.506], [3.813, 7.754, 7.959], [4.418, 6.031, 12.612], [0.223, 6.302, 10.534], [9.352, 4.511, 7.396], [2.787, 3.875, 6.092], [1.486, 5.881, 14.015], [4.206, 8.718, 5.612], [1.194, 3.064, 12.494], [10.329, 9.737, 9.121], [0.275, 2.058, 13.397], [1.304, 1.172, 17.536], [8.42, 0.789, 13.097], [7.197, 1.58, 5.453], [7.737, 10.18, 10.644], [3.189, 4.375, 9.109], [6.012, 8.512, 11.456], [8.646, 0.603, 7.446], [3.673, 4.25, 10.635], [1.56, 3.396, 7.04], [2.054, 3.38, 8.585], [3.376, 7.054, 9.326], [1.607, 4.327, 13.467], [1.096, 7.435, 11.265], [3.105, 0.948, 11.159], [2.486, 7.864, 10.454], [7.62, 7.162, 7.751], [9.89, 1.242, 5.21], [4.726, 0.668, 8.536], [8.377, 0.96, 11.438], [2.485, 2.232, 11.981], [8.622, 8.436, 7.748], [0.373, 10.196, 10.535], [7.115, 7.58, 9.318], [4.056, 1.363, 9.851], [6.15, 4.49, 11.291], [9.582, 4.357, 8.992], [0.354, 4.46, 6.761], [0.311, 8.847, 11.487], [4.675, 0.869, 5.276], [4.265, 4.461, 6.445], [9.949, 0.906, 11.053], [3.661, 10.243, 5.881], [2.44, 5.811, 8.917], [8.454, 5.859, 7.167], [1.616, 6.956, 12.729], [5.608, 1.663, 7.613], [7.742, 2.421, 11.2], [6.298, 7.531, 6.864], [10.307, 3.228, 19.28], [6.451, 1.504, 24.788], [7.139, 6.979, 18.801], [5.013, 1.502, 23.262], [5.284, 0.593, 14.897], [10.268, 4.998, 23.258], [6.125, 10.251, 22.975], [8.896, 4.997, 24.726], [3.599, 6.758, 22.782], [10.263, 1.502, 23.259], [7.632, 4.806, 20.118], [5.01, 8.504, 23.268], [3.597, 10.256, 22.779], [7.598, 10.251, 24.36], [8.857, 3.242, 22.774], [3.535, 6.545, 20.663], [7.601, 6.75, 24.36], [7.602, 3.247, 24.358], [7.673, 1.606, 20.292], [7.292, 9.876, 18.663], [3.64, 8.508, 24.74], [0.771, 5.133, 19.522], [4.62, 6.501, 19.01], [8.851, 6.752, 22.775], [3.53, 10.475, 20.69], [8.407, 10.193, 20.516], [1.199, 8.503, 24.787], [10.023, 5.053, 21.173], [2.348, 6.752, 24.364], [8.768, 3.203, 20.675], [6.134, 3.251, 22.967], [4.561, 10.369, 19.035], [7.789, 4.796, 16.998], [4.061, 3.253, 20.611], [0.884, 3.25, 22.967], [6.457, 4.998, 24.788], [0.779, 1.347, 19.44], [4.966, 4.998, 16.796], [3.721, 0.918, 15.978], [2.35, 3.25, 24.361], [2.55, 1.83, 20.261], [1.724, 7.014, 19.901], [0.877, 6.752, 22.974], [4.423, 8.488, 20.892], [0.875, 10.253, 22.974], [8.401, 6.809, 20.544], [2.346, 10.253, 24.364], [8.892, 8.502, 24.73], [6.814, 0.863, 16.135], [5.766, 8.551, 19.013], [3.641, 1.503, 24.736], [3.606, 3.249, 22.778], [6.28, 5.144, 18.369], [6.126, 6.753, 22.976], [1.204, 5.0, 24.787], [10.262, 8.503, 23.26], [5.017, 5.0, 23.263], [9.809, 6.575, 19.042], [1.04, 5.266, 17.488], [7.246, 8.508, 20.842], [8.848, 10.253, 22.773], [4.852, 5.049, 21.242], [4.863, 1.461, 21.22], [6.452, 8.501, 24.79], [9.595, 8.367, 17.214], [1.808, 8.245, 17.452], [1.199, 1.506, 24.788], [10.083, 1.417, 21.17], [0.406, 8.439, 18.912], [1.827, 9.925, 19.665], [3.645, 5.001, 24.732], [8.891, 1.497, 24.733], [7.387, 9.149, 13.33], [9.956, 10.319, 14.926], [4.266, 8.317, 12.612], [3.78, 10.437, 12.195], [3.368, 6.635, 17.001], [5.488, 2.43, 14.248], [4.662, 8.449, 17.298], [1.29, 3.199, 16.845], [9.575, 6.187, 16.79], [5.342, 9.198, 14.25], [2.995, 10.065, 17.468], [10.239, 8.316, 14.463], [8.76, 10.396, 16.943], [4.323, 4.316, 14.114], [2.735, 6.204, 14.961], [4.12, 2.995, 16.626], [7.694, 3.95, 13.477], [5.292, 3.455, 19.077], [9.116, 2.103, 15.469], [6.172, 1.558, 18.305], [7.235, 3.222, 15.385], [9.842, 8.481, 20.872], [2.571, 4.629, 20.206], [9.83, 10.374, 18.976]]}, "structure_after_r2SCAN": {"cell_angstrom": [10.5, 10.5, 30.0], "elements": "Si O O Si Si Si Si O O Si Si O Si O O O O O O Si O O Si O O O O Si O Si O Si O O O O O O Si O O O Si O Si O Si Si O Si O Si Si O O Si O O O O O O O Si O Si O O O O O O O O O Hf Hf Hf O O O Hf O Hf O Hf O Hf Hf Hf O O O Hf O O Hf Hf O O Hf Hf O O O Hf O O Hf O O Hf O O O O O Hf Hf O O Hf O O Hf O O Hf Hf O O O O O O O O O O O Hf O O O Ag O Y O Y O O Ag Y O Y Ag Y Ag O Ag O O O Ag Y O O O", "tags": "000110000011010101110110011001011111011101001111100011011110010010101010121212222212222122112112112121211122111211212122112212222111211211211122111111111111111111111111", "positions_angstrom": [[0.76, 0.581, 5.903], [4.452, 4.374, 8.069], [8.65, 3.185, 6.792], [4.791, 5.264, 11.202], [9.968, 4.807, 10.478], [4.683, 7.5, 6.603], [5.706, 1.906, 5.996], [0.191, 9.733, 6.61], [2.17, 0.05, 5.251], [8.631, 1.666, 6.203], [6.643, 9.006, 10.014], [4.62, 6.551, 10.156], [9.533, 9.768, 7.753], [-0.265, 6.052, 14.399], [4.379, 6.017, 5.99], [0.39, 3.671, 11.172], [1.183, 1.844, 6.829], [1.907, 0.098, 10.518], [8.624, 4.953, 11.317], [9.436, 1.112, 14.084], [5.341, 3.475, 5.731], [5.658, 9.9, 9.057], [7.501, 3.861, 11.758], [3.704, 10.429, 7.506], [3.813, 7.754, 7.959], [4.525, 5.936, 12.619], [0.152, 6.29, 10.41], [9.352, 4.511, 7.396], [2.787, 3.875, 6.092], [1.248, 5.79, 13.855], [4.206, 8.718, 5.612], [1.071, 2.966, 12.467], [10.399, 9.742, 9.08], [0.149, 1.949, 13.364], [0.866, 0.893, 17.188], [8.262, 0.761, 12.93], [7.197, 1.58, 5.453], [7.781, 10.156, 10.467], [3.182, 4.373, 9.099], [6.016, 8.571, 11.413], [8.646, 0.603, 7.446], [3.637, 4.239, 10.63], [1.56, 3.396, 7.04], [2.054, 3.38, 8.585], [3.336, 7.055, 9.304], [1.452, 4.211, 13.447], [1.018, 7.402, 11.167], [3.114, 0.934, 11.202], [2.405, 7.874, 10.377], [7.62, 7.162, 7.751], [9.89, 1.242, 5.21], [4.726, 0.668, 8.536], [8.358, 0.937, 11.294], [2.401, 2.184, 11.973], [8.622, 8.436, 7.748], [0.38, 10.157, 10.53], [7.098, 7.55, 9.301], [4.05, 1.321, 9.879], [6.152, 4.45, 11.08], [9.582, 4.357, 8.992], [0.354, 4.46, 6.761], [0.231, 8.797, 11.444], [4.675, 0.869, 5.276], [4.265, 4.461, 6.445], [9.958, 0.881, 11.005], [3.661, 10.243, 5.881], [2.434, 5.8, 8.881], [8.454, 5.859, 7.167], [1.548, 6.804, 12.562], [5.608, 1.663, 7.613], [7.763, 2.406, 10.988], [6.298, 7.531, 6.864], [9.673, 2.866, 18.861], [5.774, 1.132, 24.391], [6.55, 6.644, 18.425], [4.336, 1.131, 22.865], [4.786, 0.444, 14.323], [9.591, 4.626, 22.861], [5.448, 9.88, 22.578], [8.219, 4.625, 24.329], [2.922, 6.386, 22.385], [9.586, 1.13, 22.862], [7.008, 4.449, 19.745], [4.334, 8.132, 22.87], [2.92, 9.884, 22.382], [6.921, 9.879, 23.963], [8.18, 2.87, 22.377], [2.901, 6.174, 20.3], [6.924, 6.378, 23.963], [6.925, 2.875, 23.961], [7.042, 1.251, 19.883], [6.678, 9.516, 18.277], [2.963, 8.136, 24.343], [0.124, 4.753, 19.087], [4.091, 6.165, 18.738], [8.174, 6.38, 22.378], [2.888, 10.115, 20.29], [7.795, 9.848, 20.117], [0.522, 8.131, 24.39], [9.406, 4.696, 20.762], [1.671, 6.38, 23.967], [8.141, 2.832, 20.273], [5.457, 2.879, 22.57], [3.951, 10.04, 18.657], [7.176, 4.501, 16.647], [3.413, 2.875, 20.216], [0.208, 2.878, 22.57], [5.78, 4.626, 24.39], [0.174, 0.993, 19.023], [4.261, 4.667, 16.558], [3.231, 0.556, 15.457], [1.673, 2.878, 23.964], [1.895, 1.468, 19.925], [1.191, 6.652, 19.316], [0.2, 6.38, 22.577], [3.78, 8.132, 20.531], [0.198, 9.881, 22.576], [7.788, 6.464, 20.133], [1.669, 9.882, 23.967], [8.215, 8.13, 24.333], [6.35, 0.665, 15.684], [5.141, 8.197, 18.677], [2.964, 1.131, 24.339], [2.929, 2.877, 22.381], [5.666, 4.803, 18.023], [5.449, 6.381, 22.579], [0.528, 4.628, 24.39], [9.585, 8.131, 22.863], [4.34, 4.628, 22.866], [9.21, 6.23, 18.62], [0.404, 4.941, 17.067], [6.63, 8.167, 20.473], [8.171, 9.881, 22.376], [4.185, 4.666, 20.86], [4.214, 1.096, 20.831], [5.775, 8.13, 24.393], [8.925, 8.012, 16.787], [1.13, 8.027, 16.976], [0.522, 1.134, 24.391], [9.435, 1.048, 20.763], [-0.203, 8.112, 18.474], [1.19, 9.565, 19.276], [2.968, 4.629, 24.335], [8.214, 1.125, 24.336], [7.418, 8.909, 13.384], [9.703, 10.158, 14.744], [4.262, 8.125, 12.492], [3.857, 10.511, 12.313], [2.644, 6.298, 16.918], [5.145, 2.321, 13.874], [4.001, 8.064, 17.017], [0.625, 2.868, 16.337], [8.961, 5.866, 16.357], [5.284, 8.982, 14.092], [2.458, 9.761, 17.004], [9.993, 8.165, 14.339], [8.1, 10.025, 16.571], [4.104, 4.299, 14.146], [2.448, 6.182, 14.812], [3.481, 2.615, 16.295], [7.558, 3.785, 13.334], [4.677, 3.083, 18.717], [8.849, 1.936, 15.339], [5.568, 1.241, 17.842], [6.859, 2.877, 15.108], [9.219, 8.124, 20.454], [1.94, 4.281, 19.758], [9.22, 10.038, 18.538]]}, "run_times": ["melt and quench of 2 cells with the learned potential PET-MAD, 64 runs (168 atoms): 2,908 to 5,626 s each on 4 vCPUs (AMD EPYC, Intel Xeon).", "r²SCAN relaxation, 120 runs (168 atoms): 112 to 866 s each on 16 vCPUs (AMD EPYC, Intel Xeon).", "HSE06 single point, 4 runs (168 atoms): 666 to 1,757 s each on 16 vCPUs (AMD EPYC, Intel Xeon)."]}